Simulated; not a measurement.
{"formula": "Hf2Pd3", "space_group": "Cmcm", "property": "orbital make-up of the electronic states", "method": {"name": "r²SCAN, with Löwdin's projections of the states", "program": "our DFT code", "known_error": "In our tests on 61 crystals, our DFT code and VASP agreed within 0.05 eV on a centre and 1 point on a share nine times in ten, but another choice of orbitals often changes a share by 10 to 60% of itself, and typically moves a centre by 0.1 eV, or by 0.3 for an early metal's d and 0.7 for a metal's p."}, "notes": ["Our DFT code projects the states on free atoms' orbitals, made orthogonal by Löwdin's method, and our own script averages over energy, so counts and shares are approximate.", "A shell's centre is the mean energy of the middle 80% of its filled states, over all its element's atoms, and its marks are the means around their 10% and 90% points. Its count includes its share of the bonds, so a formally empty shell has one too.", "Energies are from the Fermi level, and states are counted down to −12 eV, or −17 for Hf 5d. A shell may have gaps between its marks, so its centre is a mean and needn't be a level. Weight in a distant band can pull a mark far out, and the centre too.", "Densities of states are of both spins, and are converged to about 5%, except beside narrow peaks and in dips. Those at the Fermi level are averaged over about 0.1 eV, so beside a steep edge they take in its tail.", "The rest of the states lies in shells that aren't named, such as most elements' outer s, or in no orbital, as between the atoms. Most metals' empty p shells aren't projected on, so their neighbours' counts and shares take in part of that weight.", "These states are calculated without spin–orbit coupling, which would split Hf 5d."], "values": {"filled_shells": {"Hf 5d": {"electrons_per_atom": 2.8, "centre_eV": -2.85, "lower_mark_eV": -5.2, "upper_mark_eV": -0.4}, "Pd 4d": {"electrons_per_atom": 9.2, "centre_eV": -3.75, "lower_mark_eV": -5.1, "upper_mark_eV": -2.3}}, "states_at_the_fermi_level_per_eV_per_atom": 0.45, "mean_states_per_eV_per_atom_in_ranges_from_the_fermi_level": {"−1.5 to 0 eV": 0.51, "−0.3 to 0 eV": 0.48, "0 to 0.3 eV": 0.55, "0 to 1.5 eV": 0.63}, "shares_at_the_fermi_level_percent": {"Hf 5d": 55, "Pd 4d": 17, "the rest": 28}, "states_at_the_fermi_level_per_eV_per_atom_of_its_element": {"Hf 5d": 0.62, "Pd 4d": 0.13}}, "structure": {"cell": {"a": 14.784, "b": 4.858, "c": 4.841}, "sites": [["Hf", "8g", 0.11, 0.2433, 0.25], ["Pd", "4c", 0, 0.7265, 0.25], ["Pd", "8g", 0.1966, 0.7393, 0.25]], "relaxed_in": "r²SCAN", "starting_structure": "a calculated one from the Alexandria database"}, "ground_state": {"method": "r²SCAN", "program": "our DFT code", "energy_above_hull_meV_per_atom": 0, "magnetic_order": "none"}, "notes_on_the_results": {"notes": ["Within 1.5 eV of the Fermi level the density of states, per eV and atom and averaged over about 0.1 eV, is highest (0.84) at +0.80 eV. Within 1.5 eV of the Fermi level it is lowest (0.45) at the Fermi level."]}, "run_times": {"this_property": ["Our DFT code, r²SCAN single point with density of states (10 atoms, 8×8×8 k-mesh, 14×14×14 k-mesh for the density of states): 54 s on 16 vCPUs (AMD EPYC)."]}}